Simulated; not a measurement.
{"formula": "LiY4CuO8", "space_group": "Cmmm", "property": "refractive index and optical absorption", "method": {"name": "r²SCAN by independent particles, moved to HSE06's gap, without excitons, local fields, phonons or spin–orbit coupling", "program": "dft"}, "notes": ["The onsets share the error of HSE06's gap. In our one test on a compound with trivalent Cu, Ag or Au, the mixed-valent AgO, HSE06's gap was a few tenths of an eV narrower than the measured one, though it often overstates other metals' gaps between d levels.", "Coordinates of k are in the reciprocal axes of the conventional cell.", "The remaining notes are on the crystal's structure and ground state.", "In our tests on oxides and fluorides of Cu or Ag that is beyond divalent, the gap in r²SCAN was typically 45 to 65% narrower than HSE06's, which may itself be too wide."], "caution": "Some of these results are doubtful; see the notes after them.", "values": {"refractive_index_at_long_wavelengths": 2.07, "electronic_permittivity": 4.29, "refractive_index_at_589_nm": 2.16, "refractive_index_at_589_nm_by_polarisation": {"along a": 2.27, "along b": 1.93, "along c": 2.27}, "birefringence_at_long_wavelengths": 0.253, "birefringence_at_589_nm": 0.334, "abbe_number": null, "onset_of_direct_absorption_at_1_per_μm_eV": 2.85, "onset_above_band_gap_eV": 0.75, "onset_of_direct_absorption_at_10_per_μm_eV": 3.33, "direct_absorption_at_589_nm_per_μm": 0, "efficiency_of_an_ideal_solar_cell_0.5_μm_thick_by_direct_absorption_percent": 4.5}, "structure": {"cell": {"a": 5.417, "b": 11.59, "c": 5.417}, "sites": [["Li", "2a", 0, 0, 0], ["Y", "4i", 0, 0.35, 0], ["Y", "4j", 0, 0.1504, 0.5], ["Cu", "2c", 0.5, 0, 0.5], ["O", "8m", 0.25, 0.25, 0.2492], ["O", "8o", 0.2603, 0, 0.2605]], "relaxed_in": "r²SCAN", "starting_structure": "a guess, made by putting other elements into a known structure and scaling its cell"}, "ground_state": {"method": "r²SCAN", "program": "dft", "energy_above_hull_meV_per_atom": 36, "magnetic_order": "none"}, "notes_on_the_results": {"notes": ["The shift to HSE06's gap, of 1.28 eV, is probably set by d or f levels. It would then be false for the other transitions, and this spectrum far from the real one.", "Every transition is moved up by 1.28 eV, which makes the least direct gap 2.43 eV, as in HSE06. The band gap in HSE06 is 2.10 eV, and without phonons nothing is absorbed between the two.", "The transition across r²SCAN's least direct gap, at a point near k = (0.55, 0, 0.46), is forbidden or nearly so: its Kane energy 2|p|²/m is under 0.01 eV. The first transition at that point whose mean Kane energy is 1 eV or more lies 2.80 eV higher.", "Direct absorption that is under 1 per μm, but can still matter in a thick piece, begins at the least direct gap of 2.43 eV.", "The polarisations' onsets lie close together: their spread, from where one reaches 1 per μm to where all do, is 0.01 eV.", "Up to 9 eV, the mean ε₂, smoothed by 0.1 eV, has peaks of 3.4 at 3.5 eV, 2.1 at 4.1 eV and 2.8 at 5.3 eV.", "The mean index rises by 0.0941 from 656 to 486 nm, for an Abbe number of 12.4, which doesn't count, since the crystal absorbs at or near those wavelengths.", "Sunlight (AM1.5G) offers 12.4 mA/cm² above the band gap of 2.10 eV, of which a film 500 nm thick on a mirror, with no reflection at its front, absorbs 2.8 by direct transitions. With only the radiative loss of a perfect absorber with that gap, a film's efficiency would be 4.5%. With so indirect a gap a real film also absorbs with a phonon's help, as silicon does, and could be far more efficient. That is as uncertain as the absorption near the edge.", "The shift exceeds the gap that it corrects, so the strength of the absorption near the edge is uncertain.", "If this gap lies between the filled and the empty d levels of Cu, HSE06 may overstate it, since in pyrite it sets such levels over 1 eV farther apart than GW does (Zhang and Jiang, 2021, Front. Chem. 9, 747972). The onsets would then be too high, and the index too low.", "In hindsight, the test on AgO probably shows no error of HSE06's."], "on_the_method": {"known_error": "In our test on pyrite, in which so large a shift was set by d levels, this method put the edge of absorption over 1 eV too high."}}, "run_times": {"this_property": ["HSE06 single point with band energies (14 atoms, 90 k-points, bands at 7 k-points): 17 s on 16 vCPUs (Intel Xeon).", "r²SCAN single point with independent-particle optics (14 atoms, 200 k-points, 100-point k-mesh for the optics, 116 bands, k·p interpolation between the k-points): 68 s on 4 vCPUs (Intel Xeon).", "r²SCAN single point with independent-particle optics (14 atoms, 200 k-points, 1 k-point for the optics, 38 empty bands): 38 s on 4 vCPUs (Intel Xeon).", "Together these used 12 vCPU-minutes."]}}